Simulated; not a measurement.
{"series": "The ions of CrO2Fₙ, in the gas", "what_changes": "the number of F ligands, n", "about": "These values are gathered from the members' own records, and the series may have further members that aren't given here. A pair of members is compared in the methods that have both. The methods disagree on it if two put it in opposite orders, each by more than any stated margin, and it's otherwise too close to tell if one is within that margin. Signs are counted likewise. A percentage is null where the mean size is within the margin. Agreement between methods doesn't show that they're right.", "quantities": [{"quantity": "the vertical ionisation energy, in eV", "methods_and_checks": ["Single points in PySCF, in a triple-zeta basis with diffuse functions (quadruple zeta for CCSD(T)), on ωB97X-D3(BJ) structures, with a shared spin–orbit shift and, unless the value is vertical, zero-point energy. A member may never have been made. The check that follows covers only the members that are marked as within it. On 24 measured vertical ionisation energies of transition metals' compounds (d⁰ and d¹⁰ halides and oxides, metallocenes and two carbonyls), ωB97M-V is off by a mean of 0.22 eV (2.3%), which passes the limit of 5% that was set beforehand, as do its trends."], "members": [{"member": "CrO2", "note": "The double hybrid lies 1.39 eV outside the other functionals' range for this value. Either side may be wrong, as where one determinant describes a species badly. In ωB97M-V, CrO2⁺ at the neutral's structure is a mixture of spins (⟨S²⟩ is 1.45, against 0.75 for a pure doublet), and no energy is corrected for that. Its own record has more doubts.", "ωB97M-V": 10.3, "PBE0-D3(BJ)": 10.27, "r²SCAN-D4": 10.01, "B2GP-PLYP-D3(BJ)": 11.69, "CCSD(T)": 10.38}, {"member": "CrO2F", "note": "ωB97M-V is 0.85 eV from CCSD(T) for this value, so the main value is unsure. CCSD(T) is unsure, since its triples move it by 1.10 eV for this value. Its own record has more doubts.", "ωB97M-V": 11.54, "PBE0-D3(BJ)": 11.5, "r²SCAN-D4": 11.03, "B2GP-PLYP-D3(BJ)": 7.79, "CCSD(T)": 10.69}, {"member": "CrO2F2", "note": "ωB97M-V is 0.39 eV from CCSD(T) for this value, so the main value is unsure. The double hybrid lies 1.99 eV outside the other functionals' range for this value. Either side may be wrong, as where one determinant describes a species badly. Its own record has more doubts.", "ωB97M-V": 12.87, "PBE0-D3(BJ)": 12.73, "r²SCAN-D4": 12.61, "B2GP-PLYP-D3(BJ)": 14.86, "CCSD(T)": 13.26}], "agreement": {"margin": 0.05, "all methods": {"on_each_member's_sign": {"agree": 3, "disagree": 0}, "on_each_pair's_order": {"agree": 2, "disagree": 1}}, "PBE0-D3(BJ) against ωB97M-V": {"on_each_member's_sign": {"agree": 3, "disagree": 0}, "on_each_pair's_order": {"agree": 3, "disagree": 0}, "mean_difference": -0.07, "mean_absolute_difference_as_percent_of_the_mean_size": 0.6, "mean_absolute_difference_in_changes_between_members_as_percent_of_their_mean_size": 4.3}, "r²SCAN-D4 against ωB97M-V": {"on_each_member's_sign": {"agree": 3, "disagree": 0}, "on_each_pair's_order": {"agree": 3, "disagree": 0}, "mean_difference": -0.353, "mean_absolute_difference_as_percent_of_the_mean_size": 3.1, "mean_absolute_difference_in_changes_between_members_as_percent_of_their_mean_size": 9.7}, "B2GP-PLYP-D3(BJ) against ωB97M-V": {"on_each_member's_sign": {"agree": 3, "disagree": 0}, "on_each_pair's_order": {"agree": 2, "disagree": 1}, "mean_difference": -0.123, "mean_absolute_difference_as_percent_of_the_mean_size": 20.5, "mean_absolute_difference_in_changes_between_members_as_percent_of_their_mean_size": 223.3}, "CCSD(T) against ωB97M-V": {"on_each_member's_sign": {"agree": 3, "disagree": 0}, "on_each_pair's_order": {"agree": 3, "disagree": 0}, "mean_difference": -0.127, "mean_absolute_difference_as_percent_of_the_mean_size": 3.8, "mean_absolute_difference_in_changes_between_members_as_percent_of_their_mean_size": 48.2}}}, {"quantity": "the adiabatic ionisation energy, in eV", "methods_and_checks": ["Single points in PySCF, in a triple-zeta basis with diffuse functions (quadruple zeta for CCSD(T)), on ωB97X-D3(BJ) structures, with a shared spin–orbit shift and, unless the value is vertical, zero-point energy. A member may never have been made. Each ion has the lowest form that any start reached. Other isomers weren't searched for, and may lie lower. The check that follows covers only the members that are marked as within it. On 23 measured adiabatic ionisation energies of transition metals' compounds (small oxides, carbonyls, Cp compounds and three monofluorides), ωB97M-V is off by a mean of 0.22 eV (2.9%), which passes the limit of 5% that was set beforehand, as do its trends."], "members": [{"member": "CrO2", "note": "It's within the check. ωB97M-V is 0.49 eV from CCSD(T) for this value, so the main value is unsure. CCSD(T) is unsure, since its triples move it by 0.64 eV for this value. Its own record has more doubts.", "ωB97M-V": 9.87, "PBE0-D3(BJ)": 9.9, "r²SCAN-D4": 9.5, "B2GP-PLYP-D3(BJ)": 8.68, "CCSD(T)": 9.38}, {"member": "CrO2F", "note": "ωB97M-V is 0.68 eV from CCSD(T) for this value, so the main value is unsure. CCSD(T) is unsure, since its triples move it by 0.97 eV for this value. Its own record has more doubts.", "ωB97M-V": 11.2, "PBE0-D3(BJ)": 11.14, "r²SCAN-D4": 10.74, "B2GP-PLYP-D3(BJ)": 7.63, "CCSD(T)": 10.51}, {"member": "CrO2F2", "note": "ωB97M-V is 0.37 eV from CCSD(T) for this value, so the main value is unsure. The double hybrid lies 2.43 eV outside the other functionals' range for this value. Either side may be wrong, as where one determinant describes a species badly. Its own record has more doubts.", "ωB97M-V": 12.44, "PBE0-D3(BJ)": 12.29, "r²SCAN-D4": 12.18, "B2GP-PLYP-D3(BJ)": 14.87, "CCSD(T)": 12.81}], "agreement": {"margin": 0.05, "all methods": {"on_each_member's_sign": {"agree": 3, "disagree": 0}, "on_each_pair's_order": {"agree": 2, "disagree": 1}}, "PBE0-D3(BJ) against ωB97M-V": {"on_each_member's_sign": {"agree": 3, "disagree": 0}, "on_each_pair's_order": {"agree": 3, "disagree": 0}, "mean_difference": -0.06, "mean_absolute_difference_as_percent_of_the_mean_size": 0.7, "mean_absolute_difference_in_changes_between_members_as_percent_of_their_mean_size": 7.0}, "r²SCAN-D4 against ωB97M-V": {"on_each_member's_sign": {"agree": 3, "disagree": 0}, "on_each_pair's_order": {"agree": 3, "disagree": 0}, "mean_difference": -0.363, "mean_absolute_difference_as_percent_of_the_mean_size": 3.3, "mean_absolute_difference_in_changes_between_members_as_percent_of_their_mean_size": 7.8}, "B2GP-PLYP-D3(BJ) against ωB97M-V": {"on_each_member's_sign": {"agree": 3, "disagree": 0}, "on_each_pair's_order": {"agree": 2, "disagree": 1}, "mean_difference": -0.777, "mean_absolute_difference_as_percent_of_the_mean_size": 21.5, "mean_absolute_difference_in_changes_between_members_as_percent_of_their_mean_size": 233.5}, "CCSD(T) against ωB97M-V": {"on_each_member's_sign": {"agree": 3, "disagree": 0}, "on_each_pair's_order": {"agree": 3, "disagree": 0}, "mean_difference": -0.27, "mean_absolute_difference_as_percent_of_the_mean_size": 4.6, "mean_absolute_difference_in_changes_between_members_as_percent_of_their_mean_size": 41.2}}}, {"quantity": "the adiabatic electron affinity, in eV", "methods_and_checks": ["Single points in PySCF, in a triple-zeta basis with diffuse functions (quadruple zeta for CCSD(T)), on ωB97X-D3(BJ) structures, with a shared spin–orbit shift and, unless the value is vertical, zero-point energy. A member may never have been made. Each ion has the lowest form that any start reached. Other isomers weren't searched for, and may lie lower. The check that follows covers only the members that are marked as within it. On 36 measured adiabatic electron affinities of transition metals' compounds (mostly oxides and carbonyls, with only two halides), ωB97M-V is off by a mean of 0.20 eV (9.8%), which passes the limit of 12% that was set beforehand, as do its trends."], "members": [{"member": "CrO2", "note": "It's within the check. In the reference determinant of B2GP-PLYP-D3(BJ), CrO2 is a mixture of spins (⟨S²⟩ is 2.19, against 2.00 for a pure triplet), which makes B2GP-PLYP-D3(BJ) less sure.", "ωB97M-V": 2.5, "PBE0-D3(BJ)": 2.51, "r²SCAN-D4": 2.51, "B2GP-PLYP-D3(BJ)": 2.19, "CCSD(T)": 2.44}, {"member": "CrO2F", "note": "The double hybrid lies 1.37 eV outside the other functionals' range for this value. Either side may be wrong, as where one determinant describes a species badly. In B2GP-PLYP-D3(BJ) the adiabatic affinity is above the vertical detachment energy, by up to 2.04 eV in electronic energy, which a method's own lowest structures and states couldn't give. These are single points on ωB97X-D3(BJ)'s, so at least one of the two values is poor there. Its own record has more doubts.", "ωB97M-V": 3.29, "PBE0-D3(BJ)": 3.22, "r²SCAN-D4": 2.83, "B2GP-PLYP-D3(BJ)": 4.66, "CCSD(T)": 3.13}, {"member": "CrO2F2", "note": "ωB97M-V is 0.54 eV from CCSD(T) for this value, so the main value is unsure. CCSD(T) is unsure, since its triples move it by 0.82 eV for this value. Its own record has more doubts.", "ωB97M-V": 3.85, "PBE0-D3(BJ)": 3.66, "r²SCAN-D4": 3.15, "B2GP-PLYP-D3(BJ)": 1.84, "CCSD(T)": 3.31}], "agreement": {"margin": 0.05, "all methods": {"on_each_member's_sign": {"agree": 3, "disagree": 0}, "on_each_pair's_order": {"agree": 1, "disagree": 2}}, "PBE0-D3(BJ) against ωB97M-V": {"on_each_member's_sign": {"agree": 3, "disagree": 0}, "on_each_pair's_order": {"agree": 3, "disagree": 0}, "mean_difference": -0.0833, "mean_absolute_difference_as_percent_of_the_mean_size": 2.8, "mean_absolute_difference_in_changes_between_members_as_percent_of_their_mean_size": 14.8}, "r²SCAN-D4 against ωB97M-V": {"on_each_member's_sign": {"agree": 3, "disagree": 0}, "on_each_pair's_order": {"agree": 3, "disagree": 0}, "mean_difference": -0.383, "mean_absolute_difference_as_percent_of_the_mean_size": 12.1, "mean_absolute_difference_in_changes_between_members_as_percent_of_their_mean_size": 52.6}, "B2GP-PLYP-D3(BJ) against ωB97M-V": {"on_each_member's_sign": {"agree": 3, "disagree": 0}, "on_each_pair's_order": {"agree": 1, "disagree": 2}, "mean_difference": -0.317, "mean_absolute_difference_as_percent_of_the_mean_size": 38.3, "mean_absolute_difference_in_changes_between_members_as_percent_of_their_mean_size": 250.4}, "CCSD(T) against ωB97M-V": {"on_each_member's_sign": {"agree": 3, "disagree": 0}, "on_each_pair's_order": {"agree": 3, "disagree": 0}, "mean_difference": -0.253, "mean_absolute_difference_as_percent_of_the_mean_size": 7.9, "mean_absolute_difference_in_changes_between_members_as_percent_of_their_mean_size": 35.6}}}, {"quantity": "the peak of the total cross section for ionisation by electrons, in Å²", "methods_and_checks": ["The binary-encounter-Bethe (BEB) model, on PySCF's Hartree–Fock orbitals with its threshold moved to DFT's ionisation energy, or on G₀W₀'s levels from ωB97X-D3(BJ). Both have core potentials beyond Ne. On 1 measured peak cross section of a transition metal's compound, BEB on Hartree–Fock's levels is off by 0.30 Å² (2.0%), but that is too few to judge."], "members": [{"member": "CrO2", "note": "In the reference determinant of B2GP-PLYP-D3(BJ), CrO2 is a mixture of spins (⟨S²⟩ is 2.19, against 2.00 for a pure triplet), which makes B2GP-PLYP-D3(BJ) less sure.", "BEB on Hartree–Fock's levels": 5.76, "BEB on G₀W₀'s levels": 7.15}, {"member": "CrO2F", "note": "In the reference determinant of CCSD(T), CrO2F is a mixture of spins (⟨S²⟩ is 1.22, against 0.75 for a pure doublet), which makes CCSD(T) and B2GP-PLYP-D3(BJ) less sure.", "BEB on Hartree–Fock's levels": 6.12, "BEB on G₀W₀'s levels": 7.34}, {"member": "CrO2F2", "BEB on Hartree–Fock's levels": 6.76, "BEB on G₀W₀'s levels": 8.21}], "agreement": {"BEB on G₀W₀'s levels against BEB on Hartree–Fock's levels": {"on_each_member's_sign": {"agree": 3, "disagree": 0}, "on_each_pair's_order": {"agree": 3, "disagree": 0}, "mean_difference": 1.35, "mean_absolute_difference_as_percent_of_the_mean_size": 21.8, "mean_absolute_difference_in_changes_between_members_as_percent_of_their_mean_size": 23.0}}}, {"quantity": "the mean static electronic polarisability, in Å³", "methods_and_checks": ["ωB97M-V without its VV10 term, in PySCF, with all electrons in x2c-TZVPPall and diffuse functions. The polarisability is the electronic part alone, from the dipole in small static fields. The check that follows covers only the members that are marked as within it. On 16 measured polarisabilities (of hydrides, halides, three metallocenes and OsO4), ωB97M-V is off by a mean of 0.31 Å³ (3.6%), which passes the limit of 6% that was set beforehand, as do its trends."], "members": [{"member": "CrO2", "note": "In the reference determinant of B2GP-PLYP-D3(BJ), CrO2 is a mixture of spins (⟨S²⟩ is 2.19, against 2.00 for a pure triplet), which makes B2GP-PLYP-D3(BJ) less sure.", "ωB97M-V": 5.49}, {"member": "CrO2F", "note": "In the reference determinant of CCSD(T), CrO2F is a mixture of spins (⟨S²⟩ is 1.22, against 0.75 for a pure doublet), which makes CCSD(T) and B2GP-PLYP-D3(BJ) less sure.", "ωB97M-V": 5.35}, {"member": "CrO2F2", "ωB97M-V": 5.68}]}]}